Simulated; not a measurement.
{"material": "amorphous Hf₀.₉Zn₀.₁O₁.₁₆N₀.₅ on 4H-SiC", "family": "amorphous insulators on GaN and silicon carbide", "design": {"channel": "4H-SiC", "host": "Hf", "guest": "Zn", "share": 0.1, "nitrogen": 0.3}, "what": "one cell of amorphous Hf₀.₉Zn₀.₁O₁.₁₆N₀.₅", "formula": "Hf36Zn4N20O46", "method": "Quenched from the melt with the learned potential PET-MAD, which also gave the vibrations, and relaxed with its cell in r²SCAN (our DFT code). The gap with vibrations is from one snapshot, so its difference from the gap at rest is noisy. A gap is at Γ. It passes over one filled level for every 20 anions, and up to as many empty ones that are spread over fewer than ten atoms. The optical permittivity is from r²SCAN in VASP.", "check_against_measurements": {"summary": "Barriers for holes were compared with 18 photoemission values from three groups, mostly of simple oxides on GaN. A change of insulator within one group's values was 0.63 eV off, against 1.03 eV for predicting no change, but among the metal oxides alone it was hardly better than predicting no change. Barriers for electrons failed the same check (1.6 eV off, no better than no change), and oxynitrides, the interface's own dipole and the other properties are unchecked.", "properties": {"barrier for holes": {"bar": "missed, with an error in a change of 0.63 eV, where 0.5 was allowed and predicting no change gives 1.03", "least_change_taken_as_resolved": "0.65 eV"}}, "failed": {"barrier for electrons": "an error in a change of 1.63 eV, against a bar of 0.50 and 1.60 for predicting no change"}}, "known_limit": "Against 12 measured cases on GaN and SiC, ten of this method's conduction edges were within about 0.8 eV, as often high as low. MgO's was about 3 eV too low, and that of an oxide of Al and Ti 1.5 eV too high. So a change in the barrier for electrons between insulators was no better than predicting none.", "caveats": ["By our own rule, a cell is partly crystallised if its cations' strongest Bragg peak is over half a perfect crystal's. Glassy ones have 0.15 to 0.4 of it, and some lie between.", "The hybrid's gaps of these glasses can miss those of real films by about 2 eV either way. Silica's is 9.9 eV against a measured 8.9 (Afanas'ev and Stesmans, 2000), and MgO's barriers on GaN are 2.3 eV for holes and 0.1 for electrons, against a measured 1.2 and 2.8 (Supardan and colleagues, 2019)."], "quench_ps": 14.1, "partly_crystallised": false, "density_g_cm3": 9.417, "optical_permittivity_zz": 5.124, "gap_ev": {"r2scan": 3.384, "hse06": 4.249, "dielectric_dependent_pbe0": 4.555, "dielectric_dependent_pbe0_with_vibrations": 4.425}, "cations": {"Hf": {"anions_around": 6.278, "median_bond_angstrom": 2.132}, "Zn": {"anions_around": 3.5, "median_bond_angstrom": 2.015}}, "largest_force_left_ev_angstrom": 0.032, "structure_from_learned_potential": {"lattice_angstrom": [[11.082, 0.0, 0.0], [0.0, 11.082, 0.0], [0.0, 0.0, 11.082]], "sites_fractional": [["Hf", 0.0447, 0.93, 0.0571], ["O", 0.0703, 0.5362, 0.3735], ["O", 0.1544, 0.9033, 0.8914], ["Hf", 0.7164, 0.187, 0.6185], ["Zn", 0.5861, 0.1518, 0.1568], ["O", 0.1419, 0.1477, 0.8064], ["N", 0.358, 0.7249, 0.2433], ["Hf", 0.4243, 0.2992, 0.3981], ["O", 0.4359, 0.82, 0.4631], ["O", 0.0772, 0.7588, 0.1841], ["O", 0.1023, 0.8329, 0.6437], ["O", 0.4228, 0.1774, 0.5596], ["O", 0.3972, 0.2058, 0.8391], ["N", 0.806, 0.4434, 0.4606], ["Hf", 0.952, 0.1566, 0.8147], ["Hf", 0.9791, 0.1761, 0.4806], ["Hf", 0.2852, 0.5276, 0.65], ["O", 0.9724, 0.7694, 0.9727], ["Hf", 0.4343, 0.3107, 0.6972], ["Hf", 0.2304, 0.2897, 0.9286], ["N", 0.3459, 0.3882, 0.547], ["Hf", 0.0081, 0.4778, 0.8213], ["Hf", 0.7506, 0.3047, 0.3356], ["Zn", 0.4018, 0.7913, 0.8352], ["O", 0.6803, 0.6096, 0.7706], ["O", 0.2807, 0.7132, 0.7188], ["O", 0.609, 0.5887, 0.4927], ["Hf", 0.1986, 0.6647, 0.3078], ["N", 0.476, 0.9383, 0.8262], ["O", 0.7638, 0.1202, 0.7897], ["N", 0.7364, 0.8703, 0.9573], ["O", 0.88, 0.9132, 0.1767], ["Hf", 0.9685, 0.5148, 0.5269], ["Hf", 0.1112, 0.7439, 0.8206], ["N", 0.6286, 0.3282, 0.6995], ["Hf", 0.4587, 0.6343, 0.3845], ["O", 0.2596, 0.3817, 0.7696], ["N", 0.8553, 0.6505, 0.202], ["N", 0.2934, 0.6235, 0.4779], ["Hf", 0.1566, 0.0096, 0.7016], ["Hf", 0.4323, 0.0612, 0.9522], ["O", 0.3999, 0.9843, 0.1223], ["Hf", 0.4578, 0.8918, 0.2632], ["Hf", 0.7458, 0.5994, 0.3581], ["Hf", 0.9136, 0.8347, 0.6092], ["Hf", 0.7176, 0.7685, 0.1418], ["O", 0.8722, 0.4748, 0.6921], ["Hf", 0.9621, 0.2555, 0.0787], ["N", 0.4206, 0.6709, 0.9494], ["N", 0.2412, 0.2601, 0.3428], ["Hf", 0.1026, 0.3717, 0.2882], ["Hf", 0.7624, 0.4686, 0.0679], ["Hf", 0.4894, 0.3985, 0.1416], ["O", 0.1002, 0.536, 0.6649], ["Hf", 0.6964, 0.4892, 0.6293], ["O", 0.5967, 0.6827, 0.259], ["N", 0.7537, 0.1436, 0.211], ["O", 0.4348, 0.4662, 0.309], ["O", 0.1393, 0.277, 0.1258], ["O", 0.0534, 0.3418, 0.4894], ["N", 0.6833, 0.4398, 0.2319], ["O", 0.9017, 0.2235, 0.6397], ["N", 0.4505, 0.2355, 0.2083], ["N", 0.0303, 0.3176, 0.9042], ["N", 0.3459, 0.4189, 0.0216], ["O", 0.796, 0.1418, 0.4529], ["N", 0.9433, 0.0789, 0.993], ["O", 0.4587, 0.5027, 0.7294], ["O", 0.6863, 0.6386, 0.0086], ["Hf", 0.4615, 0.0056, 0.5231], ["N", 0.8986, 0.6876, 0.4847], ["O", 0.9159, 0.9449, 0.4457], ["Zn", 0.6531, 0.2661, 0.8976], ["Zn", 0.2172, 0.2679, 0.5248], ["O", 0.1284, 0.8005, 0.4089], ["O", 0.6151, 0.0366, 0.6283], ["O", 0.1313, 0.1114, 0.5514], ["O", 0.8068, 0.3016, 0.9939], ["O", 0.7616, 0.8397, 0.7128], ["O", 0.9567, 0.2516, 0.3004], ["O", 0.3596, 0.0214, 0.3525], ["O", 0.9714, 0.9992, 0.7133], ["O", 0.164, 0.5361, 0.1735], ["O", 0.1338, 0.0114, 0.184], ["Hf", 0.005, 0.6113, 0.0881], ["Hf", 0.2867, 0.5851, 0.0347], ["O", 0.607, 0.2747, 0.4403], ["N", 0.5995, 0.4118, 0.9869], ["O", 0.888, 0.5537, 0.94], ["N", 0.1341, 0.59, 0.9258], ["Hf", 0.2745, 0.1262, 0.2054], ["O", 0.9473, 0.7073, 0.7497], ["Hf", 0.7683, 0.0323, 0.0541], ["Hf", 0.259, 0.7931, 0.5417], ["Hf", 0.949, 0.7936, 0.3267], ["Hf", 0.8027, 0.7207, 0.8674], ["N", 0.6114, 0.106, 0.9741], ["O", 0.6327, 0.9292, 0.1785], ["O", 0.2761, 0.1379, 0.0175], ["O", 0.5858, 0.9885, 0.3902], ["Hf", 0.6554, 0.9642, 0.8064], ["O", 0.9488, 0.4328, 0.1402], ["O", 0.76, 0.8074, 0.339], ["Hf", 0.7535, 0.9946, 0.3354], ["Hf", 0.5418, 0.5541, 0.8859], ["O", 0.3132, 0.9529, 0.6217]]}, "structure_after_r2scan": {"lattice_angstrom": [[11.263, -0.221, -0.109], [-0.221, 11.142, -0.015], [-0.109, -0.015, 10.829]], "sites_fractional": [["Hf", 0.0382, 0.9361, 0.0537], ["O", 0.075, 0.533, 0.3766], ["O", 0.1542, 0.9094, 0.8953], ["Hf", 0.717, 0.1868, 0.6211], ["Zn", 0.5894, 0.1556, 0.1492], ["O", 0.1404, 0.1476, 0.8139], ["N", 0.3566, 0.7132, 0.2363], ["Hf", 0.4259, 0.2968, 0.4024], ["O", 0.4351, 0.8191, 0.4667], ["O", 0.0752, 0.7579, 0.188], ["O", 0.105, 0.8351, 0.6477], ["O", 0.4328, 0.1777, 0.5591], ["O", 0.3889, 0.1981, 0.8335], ["N", 0.8089, 0.447, 0.4572], ["Hf", 0.9554, 0.158, 0.8132], ["Hf", 0.9745, 0.1717, 0.4784], ["Hf", 0.285, 0.5239, 0.6564], ["O", 0.9722, 0.7724, 0.9702], ["Hf", 0.4341, 0.3113, 0.7013], ["Hf", 0.2218, 0.2882, 0.9369], ["N", 0.3439, 0.3854, 0.5501], ["Hf", 0.0042, 0.4781, 0.823], ["Hf", 0.7456, 0.3097, 0.3365], ["Zn", 0.4063, 0.7893, 0.8437], ["O", 0.6839, 0.6062, 0.7658], ["O", 0.277, 0.7115, 0.7257], ["O", 0.6128, 0.5881, 0.4922], ["Hf", 0.1962, 0.6658, 0.3121], ["N", 0.4737, 0.9379, 0.8137], ["O", 0.7688, 0.1103, 0.7914], ["N", 0.735, 0.8677, 0.9526], ["O", 0.8772, 0.9147, 0.1708], ["Hf", 0.9707, 0.5174, 0.5251], ["Hf", 0.1094, 0.7469, 0.8254], ["N", 0.6299, 0.3241, 0.707], ["Hf", 0.4591, 0.6338, 0.3877], ["O", 0.264, 0.3828, 0.7789], ["N", 0.8517, 0.6538, 0.1971], ["N", 0.295, 0.623, 0.4804], ["Hf", 0.1572, 0.013, 0.7017], ["Hf", 0.429, 0.0584, 0.9448], ["O", 0.3998, 0.9742, 0.115], ["Hf", 0.4615, 0.8856, 0.2572], ["Hf", 0.7464, 0.604, 0.3578], ["Hf", 0.9169, 0.8371, 0.61], ["Hf", 0.7171, 0.7705, 0.1383], ["O", 0.8702, 0.4749, 0.6913], ["Hf", 0.9491, 0.2565, 0.0878], ["N", 0.4274, 0.6661, 0.953], ["N", 0.2461, 0.2568, 0.3382], ["Hf", 0.1091, 0.3692, 0.2881], ["Hf", 0.7606, 0.4713, 0.0675], ["Hf", 0.488, 0.3983, 0.1439], ["O", 0.101, 0.5322, 0.6681], ["Hf", 0.6982, 0.4837, 0.6275], ["O", 0.5933, 0.6877, 0.2577], ["N", 0.7564, 0.1458, 0.2052], ["O", 0.442, 0.4639, 0.3167], ["O", 0.1281, 0.2816, 0.1184], ["O", 0.0533, 0.3393, 0.4869], ["N", 0.68, 0.4445, 0.2335], ["O", 0.9007, 0.2249, 0.6393], ["N", 0.4594, 0.2335, 0.2126], ["N", 0.0254, 0.3186, 0.9007], ["N", 0.3388, 0.4209, 0.0356], ["O", 0.7911, 0.1428, 0.4513], ["N", 0.941, 0.0824, 0.9941], ["O", 0.4613, 0.5023, 0.7281], ["O", 0.6889, 0.6381, 0.0039], ["Hf", 0.4609, 0.0041, 0.5228], ["N", 0.9044, 0.6894, 0.4784], ["O", 0.9212, 0.9535, 0.4427], ["Zn", 0.6496, 0.2689, 0.8934], ["Zn", 0.2127, 0.2696, 0.5229], ["O", 0.1336, 0.8014, 0.4137], ["O", 0.6184, 0.034, 0.623], ["O", 0.1274, 0.115, 0.5513], ["O", 0.8014, 0.3052, 0.9937], ["O", 0.7652, 0.839, 0.7076], ["O", 0.9626, 0.2448, 0.2952], ["O", 0.3649, 0.0149, 0.349], ["O", 0.9742, 0.9995, 0.7077], ["O", 0.1597, 0.536, 0.1756], ["O", 0.1324, 0.0085, 0.1879], ["Hf", 0.0046, 0.6097, 0.0908], ["Hf", 0.2907, 0.5877, 0.0441], ["O", 0.6124, 0.2833, 0.4501], ["N", 0.5949, 0.4123, 0.9867], ["O", 0.8871, 0.5552, 0.9397], ["N", 0.1328, 0.5946, 0.9328], ["Hf", 0.2791, 0.1163, 0.2106], ["O", 0.9476, 0.7079, 0.7457], ["Hf", 0.7648, 0.0348, 0.0462], ["Hf", 0.2606, 0.7912, 0.551], ["Hf", 0.9512, 0.8014, 0.324], ["Hf", 0.8052, 0.7213, 0.8634], ["N", 0.6068, 0.103, 0.9662], ["O", 0.6341, 0.9288, 0.173], ["O", 0.2825, 0.1419, 0.0254], ["O", 0.5848, 0.9856, 0.3867], ["Hf", 0.6534, 0.9583, 0.7994], ["O", 0.9423, 0.4346, 0.1459], ["O", 0.7627, 0.8102, 0.3389], ["Hf", 0.7503, 0.995, 0.3333], ["Hf", 0.5462, 0.5569, 0.8865], ["O", 0.3075, 0.9603, 0.6152]]}, "run_times": ["r²SCAN and HSE06 on the channel's crystal in our DFT code (8 atoms): 8 s on 16 vCPUs (Intel Xeon).", "melt, quench and vibrations of the glass with PET-MAD, 6 runs (106 atoms): 1,632 to 2,166 s each on 4 vCPUs (AMD EPYC).", "r²SCAN relaxation of the glass in our DFT code, 6 runs (106 atoms): 338 to 755 s each on 16 vCPUs (Intel Xeon).", "levels of the glass in our DFT code, once with HSE06 and twice with dielectric-dependent PBE0, 6 runs (106 atoms): 759 to 1,312 s each on 16 vCPUs (Intel Xeon).", "melt and quench of the insulator on the channel with PET-MAD, 10 runs (279 atoms): 999 to 1,825 s each on 16 vCPUs (AMD EPYC).", "r²SCAN relaxation of the stack in our DFT code, 10 runs (375 atoms): 282 to 526 s each on 16 vCPUs (Intel Xeon)."]}